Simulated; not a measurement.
{"formula": "Ni2GeSi", "space_group": "Pmc2_1", "property": "surface energy and work function", "of": {"face": "(0 1 1)", "terminations": ["Ge, with Ge at 0.64 Å and 2 Ni at 0.82 Å beneath it as cut", "Si, with Si at 0.66 Å and 2 Ni at 0.79 Å beneath it as cut"]}, "method": {"name": "r²SCAN on a slab", "program": "dft", "known_error": "In our r²SCAN tests, work functions were 0.2 eV too low on average and up to 0.7 (37 faces of 16 crystals), and five elements' mean surface energies within 21% of measurement; compounds' are untested."}, "notes": ["The slab has no spin, so any moment that Ni would take up at the face is left out.", "The surface stress is rough: in our test on one face of a metal, it went from 0.8 to 1.9 N/m with the mesh and the thickness.", "The slab's two sides differ, so its energy and stress are their means, and any pair of numbers is in the order of the terminations.", "The slab is bare and stoichiometric. A learned potential (PET-OMat) chose its cut and starting positions, from which r²SCAN relaxed it, with its middle held. A reconstruction may have been missed, and no other thickness was tried."], "values": {"mean_surface_energy_J_per_m2": 1.7, "work_function_eV": [4.92, 5.12], "mean_tensile_surface_stress_averaged_over_directions_N_per_m": 3.0, "outer_atoms_move_out_from_slab_middle_A": [{"Ge": -0.01}, {"Si": -0.1}]}, "structure": {"cell": {"a": 3.388, "b": 5.701, "c": 5.218}, "sites": [["Ni", "2a", 0, 0.057, 0], ["Ni", "2b", 0.5, 0.4369, 0.0117], ["Ge", "2a", 0, 0.3334, 0.3251], ["Si", "2b", 0.5, 0.1645, 0.6952]], "relaxed_in": "r²SCAN", "starting_structure": "a calculated one from the Open Quantum Materials Database", "slab": {"atoms": 24, "thickness_A": 11.5, "surface_cell": {"a": 3.39, "b": 7.73, "gamma": 90.0}}}, "ground_state": {"method": "r²SCAN", "program": "dft", "energy_above_hull_meV_per_atom": 47, "magnetic_order": "none"}, "notes_on_the_results": {"notes": ["The cut breaks 15.3 Ge–Si (2.74 Å), 11.5 Ni–Ge (2.35 to 2.41 Å), 11.5 Ni–Si (2.35 to 2.47 Å) and 7.6 Ni–Ni (2.69 to 2.71 Å) bonds per nm², for the two new faces together.", "Another cut of this face gives 1.73 J/m², as the mean of its two sides.", "The remaining notes are on the crystal's structure and ground state.", "Another structure of this formula, one from OQMD in space group Pmn2_1, lies 11 meV per atom below the crystal."]}, "run_times": {"this_property": ["The learned potential PET-OMat, first guess at the structure, which DFT may not use (8 atoms): 10 s on 4 vCPUs (AMD EPYC).", "The learned potential PET-OMat, screening and relaxations of candidate slabs, 3 runs (at most 112 atoms): from 59 s (1 face) to 5.3 min (14 faces) on 16 vCPUs (AMD EPYC), summing to 7.3 min.", "r²SCAN relaxation in a fixed cell, 4 runs (cell with vacuum): from 34 s (24 atoms, 55 k-points, 5 steps) to 2.8 min (48 atoms, 30 k-points, 12 steps) on 16 vCPUs (AMD EPYC), summing to 6.1 min.", "r²SCAN single point, 8 runs: from 19 s (8 atoms, 1,904 k-points) to 2.3 min (48 atoms, 88 k-points, cell with vacuum) on 16 vCPUs (AMD EPYC), summing to 7.4 min.", "Together these used 5.6 vCPU-hours.", "These runs were for 4 cuts of its faces together."]}}